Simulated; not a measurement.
{"formula": "Tl2NiMn2O6", "space_group": "R-3", "property": "refractive index and optical absorption", "method": {"name": "r²SCAN+U+rVV10 by independent particles, moved to HSE06's gap, without excitons, local fields, phonons or spin–orbit coupling", "program": "dft", "known_error": "We have no test on magnets, and in our tests on 54 other crystals with direct gaps over 1.2 eV, it missed the refractive index measured below the gap by 3% on average."}, "notes": ["In a magnet one shift for all transitions is crude, and those within an ion's own shell, which colour many such crystals, are missing. Local fields would lower the index and the absorption most for light polarised perpendicular to its layers. In our tests on four layered semiconductors, that index less the one within the layers was 0.2 to 0.6 too high, so a large birefringence may be half the real one, and a small one many times too small or of the wrong sign. If p, d or f levels of Tl form a band edge, spin–orbit coupling mixes them, which can brighten a weak or forbidden transition, though not one that parity forbids, and can shrink the spread between polarisations.", "Spin–orbit coupling, which is left out, narrows the band gap by an estimated 0.09 eV, and may move the onsets by as much.", "The onsets share the error of HSE06's gap. In our tests on 44 magnetic insulators of 3d metals, HSE06 missed the measured gap, mostly an edge of absorption, by 0.7 eV on average, and was usually too wide.", "The remaining notes are on the crystal's structure and ground state.", "In our tests on oxides, the gap in r²SCAN with a U missed measured ones by 0.5 eV on average, and was about as often too wide as too narrow.", "r²SCAN+U+rVV10 can choose the wrong magnetic order, or give one to a crystal that really has none."], "caution": "The crystal's structure or ground state is in some doubt; see the notes after the results.", "values": {"refractive_index_at_long_wavelengths": 2.49, "electronic_permittivity": 6.18, "refractive_index_at_589_nm": 2.73, "refractive_index_at_589_nm_by_polarisation": {"across c": 2.76, "along c": 2.65}, "birefringence_at_long_wavelengths": 0.095, "birefringence_at_589_nm": 0.114, "abbe_number": null, "onset_of_direct_absorption_at_1_per_μm_eV": 2.49, "onset_above_band_gap_eV": 0.9, "onset_of_direct_absorption_at_10_per_μm_eV": 3.0, "direct_absorption_at_589_nm_per_μm": 0, "efficiency_of_an_ideal_solar_cell_0.5_μm_thick_by_direct_absorption_percent": 8.1}, "structure": {"cell": {"a": 4.997, "c": 22.272}, "sites": [["Tl", "6c", 0, 0, 0.1275], ["Ni", "3a", 0, 0, 0], ["Mn", "6c", 0, 0, 0.3333], ["O", "18f", 0, 0.3545, 0.9542]], "relaxed_in": "r²SCAN+U+rVV10 (U = 2.4 eV on Ni and 1.7 eV on Mn)", "starting_structure": "a calculated one, made by putting other elements into a structure from the Materials Project or the Crystallography Open Database and relaxing it with the learned potential PET-OMat"}, "ground_state": {"method": "r²SCAN+U+rVV10", "program": "dft", "energy_above_hull_meV_per_atom": 8, "magnetic_order": "ferrimagnetic", "kind_of_order_is_decided_in_this_method": false}, "notes_on_the_results": {"notes": ["Every transition is moved up by 0.60 eV, which makes the least direct gap 2.22 eV, as in HSE06. The band gap in HSE06 is 1.59 eV, and without phonons nothing is absorbed between the two.", "The transition across r²SCAN+U+rVV10's least direct gap, at Γ, is forbidden or nearly so: its Kane energy 2|p|²/m is under 0.01 eV. The first transition at that point whose mean Kane energy is 1 eV or more lies 2.35 eV higher.", "Some polarisation reaches 1 per μm at 2.45 eV, and at 2.64 eV all of them do, a spread of 0.18 eV. By axis, it is first reached at 2.45 eV across c and 2.64 eV along c.", "Up to 9 eV, the mean ε₂, smoothed by 0.1 eV, has a peak of 9.1 at 4.8 eV.", "The mean index rises by 0.2653 from 656 to 486 nm, for an Abbe number of 6.5, which doesn't count, since the crystal absorbs at or near those wavelengths.", "Sunlight (AM1.5G) offers 25.8 mA/cm² above the band gap of 1.59 eV, of which a film 500 nm thick on a mirror, with no reflection at its front, absorbs 7.0 by direct transitions. With only the radiative loss of a perfect absorber with that gap, a film's efficiency would be 8.1%. With so indirect a gap a real film also absorbs with a phonon's help, as silicon does, and could be far more efficient.", "The remaining notes are on the crystal's structure and ground state.", "The magnetic order is undecided, since the lowest states are too close to rank with confidence.", "The gap depends on the order: in r²SCAN+U+rVV10 and on the same k-points, another state, with opposed spins and no net moment, has a gap that is 0.15 eV wider."]}, "run_times": {"this_property": ["HSE06 single point with band energies (11 atoms, 49 k-points, bands at 4 k-points, spin-polarised): 40 s on 16 vCPUs (Intel Xeon).", "PBEsol+U single point (11 atoms, 25 k-points, spin-polarised): 6 s on 4 vCPUs (Intel Xeon Platinum 8488C).", "HSE06 single point (11 atoms, 49 k-points, spin-polarised): 29 s on 16 vCPUs (AMD EPYC).", "r²SCAN+U+rVV10 single point with independent-particle optics (11 atoms, 256 k-points, 107 bands, k·p interpolation between the k-points, spin-polarised): 33 s on 16 vCPUs (Intel Xeon).", "r²SCAN+U+rVV10 single point with independent-particle optics (11 atoms, 256 k-points, 1 k-point for the optics, 32 empty bands, spin-polarised): 33 s on 16 vCPUs (AMD EPYC).", "Together these used 36 vCPU-minutes."]}}